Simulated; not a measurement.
{"formula": "CoPd2Pt2", "space_group": "I4/mmm", "property": "surface energy and work function", "of": {"face": "(1 0 3)", "termination": "Pd, with Pt at 0.46 Å beneath it as cut"}, "method": {"name": "r²SCAN on a slab", "program": "dft", "known_error": "In our r²SCAN tests on four faces of Fe and Ni, work functions were 0.25 to 1.0 eV too low, and Fe's mean surface energy matched measurement; other magnets' are untested."}, "notes": ["The slab was started in the crystal's magnetic order, and no other was tried at the face.", "The surface stress is rough: in our test on one face of a metal, it went from 0.8 to 1.9 N/m with the mesh and the thickness.", "The moments are sizes, for each element's outermost atoms, however deep those lie. Each is within a sphere whose radius is about 0.4 of its atom's shortest bond, so a change in that bond at the face changes the value by that alone.", "The slab is bare and stoichiometric. A learned potential (PET-OMat) chose its cut and starting positions, from which r²SCAN relaxed it. A reconstruction may have been missed, and no other thickness was tried.", "The values leave out spin–orbit coupling.", "The remaining notes are on the crystal's structure and ground state.", "r²SCAN can give a metal moments that are too large, or that the real one lacks, and can choose the wrong order."], "structure": {"cell": {"a": 2.717, "c": 19.456}, "sites": [["Co", "2a", 0, 0, 0], ["Pd", "4e", 0, 0, 0.1977], ["Pt", "4e", 0, 0, 0.4081]], "relaxed_in": "r²SCAN", "starting_structure": "a calculated one from the Alexandria database", "slab": {"atoms": 25, "thickness_A": 12.5, "surface_cell": {"a": 2.72, "b": 10.63, "gamma": 97.3}}}, "values": {"surface_energy_J_per_m2": 1.82, "work_function_eV": 5.05, "tensile_surface_stress_averaged_over_directions_N_per_m": 1.9, "outer_atoms_move_out_from_slab_middle_A": {"Pd": -0.05}, "moment_within_spheres_of_topmost_atoms_μB": {"Pt": 0.34, "Co": 2.29}, "their_moment_within_spheres_in_the_crystal_μB": {"Pt": 0.37, "Co": 2.29}}, "ground_state": {"method": "r²SCAN", "program": "dft", "energy_above_hull_meV_per_atom": 0, "magnetic_order": "ferromagnetic"}, "notes_on_the_results": {"notes": ["The cut breaks 14.0 Co–Pt (2.62 Å), 14.0 Pd–Pd (2.72 to 2.80 Å), 14.0 Pd–Pt (2.82 Å), 7.0 Pt–Pt (2.72 Å) and 3.5 Co–Co (2.72 Å) bonds per nm², for the two new faces together.", "Another cut of this face gives 1.83 J/m²."]}, "run_times": {"this_property": ["The learned potential PET-OMat, first guess at the structure, which DFT may not use (5 atoms): 11 s on 4 vCPUs (AMD EPYC).", "The learned potential PET-OMat, screening and relaxations of candidate slabs, 4 runs (at most 96 atoms): from 22 s (1 face) to 3.8 min (14 faces) on 16 vCPUs (AMD EPYC), summing to 5.3 min.", "r²SCAN relaxation in a fixed cell, 5 runs (spin-polarised, cell with vacuum): from 24 s (10 atoms, 196 k-points, 4 steps) to 7.1 min (50 atoms, 28 k-points, 6 steps) on 16 vCPUs (Intel Xeon), summing to 26 min.", "r²SCAN single point, 9 runs (spin-polarised): from 21 s (10 atoms, 400 k-points, cell with vacuum) to 5.1 min (20 atoms, 120 k-points, cell with vacuum) on 16 vCPUs, summing to 18 min.", "r²SCAN single point (5 atoms, 2,800 k-points, spin-polarised): 3.0 min on 4 vCPUs (Intel Xeon).", "Together these used 13 vCPU-hours.", "These runs were for 5 cuts of its faces together."]}}